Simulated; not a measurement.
{"formula": "TiO2", "space_group": "Pnma", "property": "relaxed structure and formation energy", "method": {"name": "r²SCAN", "program": "dft", "known_error": "On oxides and halides in our tests, it missed measured formation enthalpies by 0.07 eV per atom and volumes by 1% on average. Its competing phases and elements may have used any of our builds. Put on one zero, their energies agreed within 0.13 meV per atom in nine of ten, but about one magnetic run in fifty ended in another state."}, "notes": ["A learned potential took the relaxation's first steps, and DFT finished it. No distortion of lower symmetry was looked for, except any that an order of spins or orbitals brings, so the crystal may be unstable against one.", "The hull is built from a list of measured and predicted phases of these elements, in the same method. Most of those were relaxed by a learned potential and then loosely by DFT, which in a few left the potential's cell as it was.", "In our tests the cohesive energies of 22 transition metals missed by 0.4 eV per atom on average, and a compound carries its elements' errors in proportion.", "A label such as Ti1 counts that element's sites, in the structure's order.", "A crystal with this formula and space group has been made, but this one began from another, predicted structure, and needn't have the same arrangement of atoms.", "The formation energy is relative to ω-Ti (lower in r²SCAN than its usual form) and O₂ molecules.", "The gap in r²SCAN is typically 20 to 30% too narrow, by our tests."], "structure": {"cell": {"a": 18.728, "b": 2.96, "c": 4.691}, "sites": [["Ti", "4c", 0.0697, 0.25, 0.0536], ["Ti", "4c", 0.3114, 0.25, 0.0521], ["O", "4c", 0.1404, 0.25, 0.3444], ["O", "4c", 0.2378, 0.25, 0.7235], ["O", "4c", 0.3841, 0.25, 0.3354], ["O", "4c", 0.4823, 0.25, 0.7085]], "relaxed_in": "r²SCAN", "before_relaxation": {"source": "a calculated one from the Materials Project", "space_group": "Pnma", "cell": {"a": 18.757, "b": 2.966, "c": 4.682}, "sites": [["Ti", "4c", 0.0695, 0.25, 0.0477], ["Ti", "4c", 0.3112, 0.25, 0.0463], ["O", "4c", 0.1408, 0.25, 0.3419], ["O", "4c", 0.2377, 0.25, 0.7245], ["O", "4c", 0.3845, 0.25, 0.3327], ["O", "4c", 0.4824, 0.25, 0.7093]]}}, "values": {"formation_energy_eV_per_atom": -3.288, "energy_above_hull_meV_per_atom": 39, "cohesive_energy_eV_per_atom": 6.74, "band_gap_eV": 2.62, "gap_is_direct": true, "least_direct_gap_eV": 2.62, "density_g_per_cm3": 4.08, "volume_Å3_per_atom": 10.83, "magnetic_order": "none", "dimensions_of_bonding": 3, "is_polar": false, "nearest_neighbours_Å": {"Ti–O": 1.9}, "neighbours": {"Ti1": "6 O at 1.90 to 2.05 Å [TiO₆ octahedron, angles 80 to 101°]", "Ti2": "6 O at 1.90 to 2.07 Å [TiO₆ octahedron, angles 81 to 101°]", "O1": "3 Ti (1 at 1.90 and 2 at 1.99 Å)", "O2": "3 Ti (2 at 1.92 and 1 at 2.07 Å)", "O3": "3 Ti (1 at 1.90 and 2 at 2.00 Å)", "O4": "3 Ti (2 at 1.91 and 1 at 2.05 Å)"}, "shortest_distances_of_other_pairs_Å": {"Ti–Ti": 2.96}, "lowest_mixture_of_other_formulas": [{"formula": "Ti9O17", "space_group": "P-1", "share_of_atoms": 0.963, "formation_energy_eV_per_atom": -3.296, "structure_is_from": "the Materials Project"}, {"formula": "O2", "space_group": "C2/m", "share_of_atoms": 0.037, "formation_energy_eV_per_atom": -0.028, "structure_is_from": "the Materials Project"}], "energy_above_that_mixture_meV_per_atom": -112}, "measured": ["Measured on TiO2 (phase not stated): band gap 3.2 eV.", "Measured on TiO2 (phase not stated): band gap 3.0 eV (bulk).", "Measured on TiO2 (phase not stated): cohesive energy 6.45 eV per atom (heats of formation).", "Measured on TiO2 (tetragonal): cohesive energy 1905 kJ/mol (atomization energy at 0 K).", "Measured on TiO2 (phase not stated): cohesive energy 456 kcal/mol (total bonding energy per mole of formula units).", "Measured on TiO2 (rutile, P42/mnm): density 4.2 g/cm³ (293 K).", "Measured on TiO2 (tetragonal): density 4.26 g/cm³ (colourless tetragonal form).", "Measured on TiO2 (phase not stated): density 4170 kg/m³, or 4.17 g/cm³ (rhombic form).", "Measured on TiO2 (rutile, P42/mnm): formation enthalpy -225.7 kcal/mol.", "Measured on TiO2 (phase not stated): formation enthalpy -944.7 kJ/mol (298 K).", "Measured on TiO2 (phase not stated): formation enthalpy -218 kcal/mol, or -3.151 eV/atom (298 K).", "Measured on TiO2 (anatase, I41/amd): smallest direct gap 3.98 eV (experiment quoted from earlier work).", "Measured on TiO2 (anatase, I41/amd): smallest direct gap 3.5 eV.", "Measured on TiO2 (P42/mnm): volume 10.41 Å³/atom (diffraction).", "Measured on TiO2 (P42/mnm): volume 10.39 Å³/atom (diffraction).", "Measured on TiO2 (P42/mnm): volume 10.39 Å³/atom (300 K, diffraction)."], "notes_on_the_results": {"notes": ["Through its 6 O, Ti1 shares edges with 4 Ti, and corners with 4 Ti (Ti–O–Ti 132°). Through its 6 O, Ti2 shares edges with 2 Ti, and corners with 8 Ti (Ti–O–Ti 129 to 132°).", "The crystal lies 39 meV per atom above another structure of this formula, a measured one (COD 7206075) in space group I4_1/amd. That structure has a formation energy of −3.326 eV per atom and 11.4 Å³ per atom, and is listed with 6 atoms in its primitive cell. On its own mesh of k-points, that structure's gap is 2.5 eV in r²SCAN.", "No moments survive from a start with parallel spins.", "The band gap is direct, at Γ."]}, "run_times": {"relaxation_and_ground_state": ["The learned potential PET-MAD, first guess at the structure, which DFT may not use (24 atoms): 17 s on 4 vCPUs (AMD EPYC).", "r²SCAN single point, 2 runs (24 atoms): 20 s (32 k-points, spin-polarised) and 24 s (140 k-points) on 4 vCPUs (AMD EPYC).", "r²SCAN relaxation (24 atoms, 32 k-points, 7 steps): 22 s on 4 vCPUs (AMD EPYC).", "r²SCAN single point with band energies (24 atoms, 32 k-points, bands at 69 k-points): 10 s on 16 vCPUs (AMD EPYC).", "r²SCAN single point with band energies (24 atoms, 32 k-points, bands at 14 k-points): 10 s on 4 vCPUs (AMD EPYC).", "Together these used 8.9 vCPU-minutes."]}}